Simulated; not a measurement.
{"formula": "W2CrRh9", "space_group": "P4/mmm", "property": "magnetic ground state among collinear orders", "method": {"name": "r²SCAN", "program": "dft", "known_error": "On metals of V to Ni other than oxides and halides in our tests, it told rightly whether a magnet has a net moment or is an antiferromagnet in 82 of 96, made strong magnets' net moments 14% too large on average, and gave moments to 13 of 22 that have no magnetic order. Its competing phases and elements may have used any of our builds. Put on one zero, their energies agreed within 0.13 meV per atom in nine of ten, but about one magnetic run in fifty ended in another state."}, "notes": ["The moments are spins alone, and a site's is that within a sphere whose radius is about 0.4 of its atom's shortest bond.", "A label such as Rh1 counts that element's sites, in the structure's order.", "The values with spin–orbit coupling rest on a further run, with no atom moved and the spins started along c. All the others leave it out.", "The polarisation is averaged over about 0.1 eV.", "Moments that are too large can reverse the polarisation's sign, as they do in iron.", "r²SCAN puts the magnetic metals Cr, Fe and Co too low in energy beside many of their compounds, so one that has been made can seem unstable, most of all where that element is among its competing phases.", "In our tests r²SCAN made most magnetic metals' net moments too large, a few by over half. A weak moment can be several times too large, and even a large one may not be real."], "caution": "Some of these results are doubtful; see the notes after them.", "values": {"magnetic_order": "ferromagnetic", "kind_of_order_is_decided_in_this_method": false, "net_moment_μB_per_formula_unit": 2.51, "magnetisation_T": 0.17, "site_moments_μB": {"W": 0.07, "Cr": 3.0, "Rh1": -0.21, "Rh3": -0.04, "Rh4": -0.11}, "spin_polarisation_at_fermi_level_percent": 33, "with_spin_orbit": {"sizes_of_spin_moments_μB": {"Cr": 3.0, "Rh": {"from": 0.01, "to": 0.21}}, "net_spin_moment_μB_per_formula_unit": 2.49}, "without_it_on_the_same_k_points": {"sizes_of_spin_moments_μB": {"Cr": 3.01, "Rh": {"from": 0.01, "to": 0.22}}, "net_spin_moment_μB_per_formula_unit": 2.51}, "list_of_orders": [{"order": "parallel spins", "energy_meV_per_magnetic_atom": 0}, {"order": "spins opposed in none of the Cr–Cr pairs at 3.83 Å and half at 11.45 Å", "energy_meV_per_magnetic_atom": 3.4}, {"order": "spins opposed in none of the Cr–Cr pairs at 3.83 Å and all at 11.45 Å", "energy_meV_per_magnetic_atom": 15.2}, {"order": "spins opposed in all of the Cr–Cr pairs at 3.83 Å and all at 11.45 Å", "energy_meV_per_magnetic_atom": 35}]}, "structure": {"cell": {"a": 3.827, "c": 11.445}, "sites": [["W", "2g", 0, 0, 0.3278], ["Cr", "1a", 0, 0, 0], ["Rh", "1c", 0.5, 0.5, 0], ["Rh", "2e", 0, 0.5, 0.5], ["Rh", "2h", 0.5, 0.5, 0.3347], ["Rh", "4i", 0, 0.5, 0.1695]], "relaxed_in": "r²SCAN", "starting_structure": "a calculated one from the Alexandria database"}, "ground_state": {"method": "r²SCAN", "program": "dft", "energy_above_hull_meV_per_atom": 15}, "notes_on_the_results": {"notes": ["By their coarse meshes of k-points, the list's energies can be several meV off.", "The magnetic order is undecided, since the lowest states are too close to rank with confidence. One of them has opposed spins and no net moment, and the values are for another.", "This is the lowest state found from seven collinear starts. The list's distances and energies, per Cr, are from rougher runs with fewer k-points, on the structure relaxed from parallel spins. With the two compared states relaxed and with the full k-points, the best other state of short period (spins opposed in none of the pairs at 3.83 Å and all at 11.45 Å) lies 5.7 meV per Cr higher. An order that turns over less often, as with two layers up and two down, or unevenly, as with one spin in four, lies closer to parallel spins, at +2.4 meV per Cr with the full k-points, but isn't counted as the best other state. The list leaves out further states, from +43 up."]}}